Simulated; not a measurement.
{"formula": "AuSbAs", "space_group": "P2_13", "property": "electric field gradients and quadrupole couplings", "method": {"name": "r²SCAN", "program": "dft", "known_error": "These runs use's own PAW data, which differ from the ground state's."}, "notes": ["The gradients are for atoms at rest. Vzz is the tensor's principal value of largest size. A coupling is the size of eQVzz/h, for the isotope's tabulated quadrupole moment Q (Stone, IAEA, INDC(NDS)-0833, 2021).", "Spin–orbit coupling is left out, which can move the gradients at and beside Au and Sb. In our tests it moved some heavy elements' by next to nothing, and Bi's in Bi₂Se₃ by over half."], "caution": "Some of these results are doubtful; see the notes after them.", "structure": {"cell": {"a": 6.493}, "sites": [["Au", "4a", 0.0105, 0.0105, 0.0105], ["Sb", "4a", 0.3808, 0.3808, 0.3808], ["As", "4a", 0.6179, 0.6179, 0.6179]], "relaxed_in": "r²SCAN", "starting_structure": "a calculated one from the Alexandria database"}, "values": {"sites": {"Au": {"Vzz_1e21_V_per_m2": -0.03}, "Sb": {"Vzz_1e21_V_per_m2": -1.61, "asymmetry": 0.0, "isotope": "121Sb", "quadrupole_coupling_size_MHz": 21.1, "highest_NQR_line_MHz": 6.34}, "As": {"Vzz_1e21_V_per_m2": -1.58, "asymmetry": 0.0, "isotope": "75As", "quadrupole_coupling_size_MHz": 11.9, "highest_NQR_line_MHz": 5.94}}}, "ground_state": {"method": "r²SCAN", "program": "dft", "energy_above_hull_meV_per_atom": 27, "magnetic_order": "none"}, "notes_on_the_results": {"notes": ["At Au, a coarser mesh of k-points changes the gradient by 38%.", "Among the atoms of Au, Vzz lies along 4 different directions.", "By Löwdin's projections in the DFT code, Au's d orbitals hold 9.49 electrons, and dxy + dx²−y² − (dxz + dyz)/2 − dz² is −0.03, with z along the axis of Vzz. These counts move charge from anions to cations, so they compare only between sites with like neighbours, and to about 0.03 electron. A positive imbalance makes Vzz more positive, but uneven p orbitals, which aren't counted, often outweigh it.", "The gradient at Au is less sure than the known error says. Those of linear gold(I) were 11 to 38% too small, and those of square-planar gold(III) up to 1.9 mm/s off, most of all where the measured one is near zero.", "At Sb and As, a coarser mesh of k-points may change the gradient by up to a quarter, or by 0.04 × 10²¹ V/m² where it is small.", "At Au the asymmetry comes out as 0.00, with Vzz along ⟨111⟩, and 197Au's coupling and highest NQR line as 0.43 and 0.215 MHz. Only Vzz is given as a value, and it shows only that the gradient is near zero, since in a metal so small a one may be mostly the k-mesh's noise."]}, "run_times": {"this_property": ["r²SCAN single point with electric field gradients (12 atoms, 686 k-points): 52 s on 4 vCPUs (Intel Xeon).", "r²SCAN single point with electric field gradients on a coarser k-mesh as a check (12 atoms, 432 k-points): 59 s on 4 vCPUs (Intel Xeon).", "r²SCAN single point (12 atoms, 432 k-points): 26 s on 4 vCPUs (AMD EPYC).", "Together these used 9.1 vCPU-minutes."]}}